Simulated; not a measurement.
{"formula": "VW8Mo4", "space_group": "R-3m", "property": "orbital make-up of the electronic states", "method": {"name": "r²SCAN, with Löwdin's projections of the states", "program": "our DFT code", "known_error": "In our tests on 61 crystals, our DFT code and VASP agreed within 0.05 eV on a centre and 1 point on a share nine times in ten, but another choice of orbitals often changes a share by 10 to 60% of itself, and typically moves a centre by 0.1 eV, or by 0.3 for an early metal's d and 0.7 for a metal's p."}, "notes": ["Our DFT code projects the states on free atoms' orbitals, made orthogonal by Löwdin's method, and our own script averages over energy, so counts and shares are approximate.", "A shell's centre is the mean energy of the middle 80% of its filled states, over all its element's atoms, and its marks are the means around their 10% and 90% points. Its count includes its share of the bonds, so a formally empty shell has one too.", "Energies are from the Fermi level, and states are counted down to −17 eV. A shell may have gaps between its marks, so its centre is a mean and needn't be a level. Weight in a distant band can pull a mark far out, and the centre too.", "Densities of states are of both spins, and are converged to about 5%, except beside narrow peaks and in dips. Those at the Fermi level are averaged over about 0.1 eV, so beside a steep edge they take in its tail.", "The rest of the states lies in shells that aren't named, such as most elements' outer s, or in no orbital, as between the atoms. Most metals' empty p shells aren't projected on, so their neighbours' counts and shares take in part of that weight.", "These states are calculated without spin–orbit coupling, which would split W 5d."], "values": {"filled_shells": {"V 3d": {"electrons_per_atom": 3.9, "centre_eV": -1.92, "lower_mark_eV": -4.1, "upper_mark_eV": -0.6}, "W 5d": {"electrons_per_atom": 4.9, "centre_eV": -3.01, "lower_mark_eV": -5.1, "upper_mark_eV": -1.2}, "Mo 4d": {"electrons_per_atom": 5.2, "centre_eV": -3.07, "lower_mark_eV": -5.2, "upper_mark_eV": -1.2}}, "states_at_the_fermi_level_per_eV_per_atom": 0.38, "mean_states_per_eV_per_atom_in_ranges_from_the_fermi_level": {"−1.5 to 0 eV": 0.63, "−0.3 to 0 eV": 0.41, "0 to 0.3 eV": 0.4, "0 to 1.5 eV": 0.7}, "shares_at_the_fermi_level_percent": {"W 5d": 47, "Mo 4d": 26, "V 3d": 11, "the rest": 16}, "states_at_the_fermi_level_per_eV_per_atom_of_its_element": {"V 3d": 0.54, "W 5d": 0.29, "Mo 4d": 0.33}}, "structure": {"cell": {"a": 4.455, "c": 35.44}, "sites": [["V", "3a", 0, 0, 0], ["W", "6c", 0, 0, 0.0761], ["W", "6c", 0, 0, 0.2311], ["W", "6c", 0, 0, 0.3083], ["W", "6c", 0, 0, 0.4612], ["Mo", "6c", 0, 0, 0.1537], ["Mo", "6c", 0, 0, 0.3838]], "relaxed_in": "r²SCAN", "starting_structure": "a calculated one from the Alexandria database"}, "ground_state": {"method": "r²SCAN", "program": "our DFT code", "energy_above_hull_meV_per_atom": 10, "magnetic_order": "none"}, "notes_on_the_results": {"notes": ["Within 1.5 eV of the Fermi level the density of states, per eV and atom and averaged over about 0.1 eV, is highest (1.17) at the lower end of that range. Within 1.5 eV of the Fermi level it is lowest (0.37) at +0.10 eV."]}, "run_times": {"this_property": ["Our DFT code, r²SCAN single point with density of states (13 atoms, 9×9×9 k-mesh, 17×17×17 k-mesh for the density of states): 59 s on 16 vCPUs (AMD EPYC)."]}}